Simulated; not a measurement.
{"subject": "Diffusion of one Co adatom on two layers of pseudomorphic Ru on Cu(111)", "series": ["Adatoms on two layers of pseudomorphic Ru on Cu(111), in which the adatom changes", "Co adatoms on Cu(111), with a pseudomorphic cap beneath them, in which the cap changes"], "method": {"PBEsol": "Plane-wave PAW in the DFT code, with a cutoff of 420 eV (the middle of a smooth one), 3 × 3 k-points centred on Γ, Gaussian smearing of 0.15 eV extrapolated to zero, and a dipole correction. Spin is collinear, with a free moment. Each site and saddle is converged to 0.03 eV/Å on DFT's own forces, and each saddle's DFT curvature along its path is negative or nearly zero, unless a doubt says otherwise. Forces had an SCF tolerance of 1e-6 eV an atom, which is looser than the default. Each energy had the default, and the program's search for lower electronic states. In a magnetic slab that search keeps the order of the slab's moments.", "r²SCAN+rVV10": "Converged in the same way at its own lattice constant (-0.1%), with a cutoff of 510 eV. PBEsol's points didn't give its barriers, so it had a search of its own, from those paths.", "RPBE": "Converged in the same way at its own lattice constant (+3.1%), with a cutoff of 420 eV. PBEsol's points didn't give its barriers, so it had a search of its own, from those paths.", "search": "The learned potential PET-OMat-S v1.0.0 and then PET-OMAD-S v1.0.0, corrected to this case's 67 PBEsol points, proposed the structures. From 10 unlike places it found 9 sites and traced 6 paths between sites, and 6 exchanges with one surface atom, of which DFT followed the lowest if it came within about 0.6 eV of the hops. Every energy here is DFT's, but which sites a saddle joins, and the stability of each point in other directions, rest on that corrected potential.", "left_out": "The energies have no zero-point or thermal part, and no spin–orbit coupling. The cell is neutral, and the surface has no defects but those named."}, "known_errors": ["No measurement on a strained, capped, alloyed or partly covered metal was compared. Against 87 measured barriers on flat faces, mostly of metals, r²SCAN+rVV10's median error is 26% (0.08 eV), more often too high than too low, which misses our mark of 20%. Between cases that share an adatom or a substrate and differ by over 0.1 eV, it has the right order in 169 of 186 pairs, with a mean error of 47% of the mean difference. The measurements have errors too, and those of different laboratories sometimes differ severalfold. On the 67 that all three have, the median errors are 25% in r²SCAN+rVV10, 26% in PBEsol and 19% in RPBE.", "Against 26 measured adsorption energies of metal atoms, nearly all on metals, r²SCAN+rVV10's median error is 26% (0.53 eV; always guessing the measured median gives 15%), and it binds too strongly in 21. That misses our mark of 10%.", "A harder search from other starts, begun on another potential, was made for 24 random cases of this sort. It changed none of 31 barriers by over 0.03 eV, and 2 more had a value in only one of the searches. Rearranged structures are only met by chance, and it met one over 0.1 eV below the usual search's lowest in 1 of those cases. In one its lowest site was 1.6 eV (20%) higher.", "In 15 random cases on flat metals, two more layers with a finer k-mesh and more vacuum changed barriers by a mean of 0.01 eV (2% of their mean size) and at most 0.03 eV, and adsorption energies by a mean of 0.04 eV (1% or less of their mean size) and at most 0.14 eV. In 1 case the larger cell gave no barrier. In one more the two cells' lowest sites were unlike structures, 2.8 eV apart.", "In 11 random cases on flat metals, a wider cell changed barriers by a mean of 0.01 eV (3% of their mean size) and at most 0.07 eV, and adsorption energies by a mean of 0.04 eV (1% of their mean size) and at most 0.11 eV. In one more the two cells' lowest sites were unlike structures, 1.1 eV apart."], "meanings": "An adsorption energy is from the clean slab and the free atom, and is negative where the atom binds. A barrier for hopping is the highest saddle on the lowest route that was found from the adatom's lowest site to a copy of it, less that site's energy. A structure counts as rearranged, and not as a site, if an atom of the slab has left its place, or if the adatom lies over 2 Å below where it would touch the slab from above (by covalent radii). In an exchange the adatom takes a surface atom's place, and that atom becomes the adatom. Its barrier also counts from the lowest site.", "doubts": ["Some of these results are doubtful; see the notes after them."], "energies_eV": {"barrier for exchange with a surface atom": {"PBEsol": 1.391, "RPBE": 1.396}, "adsorption energy": {"PBEsol": -4.808, "r²SCAN+rVV10": -4.178, "RPBE": -3.501}}, "not_found": ["The barrier for hopping in the easiest direction isn't given in r²SCAN+rVV10, as r²SCAN+rVV10's lowest route runs below the site from which it starts, by 0.29 eV on the corrected potential (though DFT converged no well as deep), so the atom may be trapped on the way. That route's top lies 0.48 eV above the site.", "The barrier for hopping in the easiest direction isn't given in RPBE, as RPBE's lowest route is at its top mostly a shift of the whole reconstructed layer, and not a move of the adatom. That route's top lies 0.86 eV above the site.", "The barrier for hopping in the easiest direction isn't given in PBEsol, as its saddle lies on another arrangement of the whole top layer than its site."], "agreement_between_methods": ["The adsorption energy spans 1.307 eV among these 3 methods, or 31% of their mean size.", "They agree on the sign of each energy that more than one of them gives."], "rates_per_second": {"about": "At 25, 100, 250 and 400 °C, for crossing one copy of that saddle from the site that its barrier counts from, by transition-state theory with no tunnelling or recrossing. The prefactors haven't been checked against measurements, and an error of 0.1 eV in a barrier changes a rate 49-fold at 25 °C and 5.6-fold at 400 °C.", "exchange with a surface atom": {"prefactor": "6.2e12, 7.8e12, 1.1e13, 1.4e13 (assumed to be kT/h, so these rates may be tenfold off or more)", "PBEsol": "1.9e-11, 1.3e-6, 4.3e-1, 5.4e2", "RPBE": "1.6e-11, 1.1e-6, 3.9e-1, 5.0e2", "fastest_over_slowest": "1.2, 1.2, 1.1, 1.1"}}, "routes_in_PBEsol": {"barrier for exchange with a surface atom": "On the corrected potential the Ru atom that is pushed out ends 2.8 Å from where the adatom was."}, "sites_and_saddles_in_PBEsol": {"lowest site": {"nearest_neighbours_A": "2 Ru at 2.41, 1 Ru at 2.46, 1 Ru at 2.60", "height_over_the_clean_slab's_outermost_atom_A": 1.8, "most_displaced_atom_of_the_slab": "Ru, by 0.96 Å, with its neighbours 2 Ru at 2.52, 2 Ru at 2.56, 2 Ru at 2.59, 1 Ru at 2.62, 1 Ru at 2.63 Å", "adatom's_Bader_charge_e": 0.18, "adatom's_Hirshfeld_moment_muB": 1.79, "cell's_moment_muB": 2.08, "atoms_around_the_adatom_A": "Co 0.00 0.00 0.00; Ru 0.35 1.27 -2.02; Ru -0.92 -0.94 -2.02; Ru -1.97 1.14 -0.94; Ru 1.67 -0.97 -1.74; Ru -0.72 3.33 -0.95; Ru -3.24 -1.04 -0.95; Ru 2.97 1.20 -1.79; Ru 0.45 -3.17 -1.79"}, "saddle of the hop, whose barrier isn't given": {"energy_over_the_lowest_site_eV": 0.85, "nearest_neighbours_A": "1 Ru at 2.27, 2 Ru at 2.61", "height_over_the_clean_slab's_outermost_atom_A": 1.75, "most_displaced_atom_of_the_slab": "Ru, by 1.35 Å, with its neighbours 1 Ru at 2.49, 2 Ru at 2.55, 2 Ru at 2.59, 2 Ru at 2.62 Å", "adatom's_Bader_charge_e": 0.18, "adatom's_Hirshfeld_moment_muB": 1.81, "cell's_moment_muB": 1.93, "adatom's_rough_share_of_the_motion_along_the_path": 0.95, "atoms_around_the_adatom_A": "Co 0.00 0.00 0.00; Ru 0.00 0.19 -2.26; Ru 2.40 0.09 -1.01; Ru -2.41 0.09 -1.01; Ru -1.21 2.25 -1.17; Ru 1.20 2.26 -1.19; Ru 1.32 -2.02 -1.86; Ru -1.33 -2.02 -1.86"}, "saddle of the exchange": {"energy_over_the_lowest_site_eV": 1.391, "nearest_neighbours_A": "1 Ru at 2.27, 2 Ru at 2.37", "height_over_the_clean_slab's_outermost_atom_A": 2.11, "most_displaced_atom_of_the_slab": "Ru, by 1.60 Å, with its neighbours 1 Co at 2.27, 2 Ru at 2.42, 2 Ru at 2.62 Å", "adatom's_Bader_charge_e": 0.09, "adatom's_Hirshfeld_moment_muB": 1.61, "cell's_moment_muB": 2.41, "adatom's_rough_share_of_the_motion_along_the_path": 0.29, "atoms_around_the_adatom_A": "Co 0.00 0.00 0.00; Ru 1.89 -1.09 -0.62; Ru -0.24 1.57 -1.76; Ru -1.48 -0.58 -1.75; Ru 2.24 1.43 -1.23; Ru -0.12 -2.66 -1.23; Ru 0.10 -1.49 -3.55; Ru 1.34 0.66 -3.57; Ru -2.85 1.64 -2.12"}, "end of the exchange": {"nearest_neighbours_A": "1 Ru at 2.36, 2 Ru at 2.46, 2 Ru at 2.51, 4 Ru at 2.53", "height_over_the_clean_slab's_outermost_atom_A": 0.68, "most_displaced_atom_of_the_slab": "Ru, by 2.48 Å, with its neighbours 1 Co at 2.36, 2 Ru at 2.43, 1 Ru at 2.74 Å", "place": "in the place of the atom that it pushed out", "adatom's_Bader_charge_e": 0.01, "adatom's_Hirshfeld_moment_muB": 0.0, "atoms_around_the_adatom_A": "Co 0.00 0.00 0.00; Ru 1.78 -1.03 1.15; Ru 1.24 2.12 0.16; Ru -1.22 -2.13 0.16; Ru 1.07 -2.08 -0.92; Ru 2.34 0.11 -0.92; Ru -1.26 2.17 -0.32; Ru -0.97 -0.89 -2.15; Ru 0.29 1.29 -2.15; Ru -2.50 0.01 -0.32; Ru 1.36 -0.78 -3.19; Ru -2.31 1.33 -2.53"}, "other site 1": {"energy_over_the_lowest_site_eV": 0.0, "nearest_neighbours_A": "2 Ru at 2.41, 1 Ru at 2.46, 1 Ru at 2.60", "height_over_the_clean_slab's_outermost_atom_A": 1.8, "most_displaced_atom_of_the_slab": "Ru, by 0.96 Å, with its neighbours 1 Co at 2.46, 2 Ru at 2.52, 2 Ru at 2.57, 2 Ru at 2.60, 2 Ru at 2.63 Å", "adatom's_Bader_charge_e": 0.18, "adatom's_Hirshfeld_moment_muB": 1.79, "cell's_moment_muB": 2.08, "atoms_around_the_adatom_A": "Co 0.00 0.00 0.00; Ru 0.92 -0.94 -2.02; Ru -0.36 1.27 -2.02; Ru 1.97 1.14 -0.94; Ru -1.68 -0.97 -1.74; Ru 3.24 -1.04 -0.95; Ru 0.72 3.33 -0.95; Ru -0.45 -3.17 -1.79; Ru -2.97 1.20 -1.79"}}, "in_the_other_searches": {"r²SCAN+rVV10": {"lowest site": {"nearest_neighbours_A": "2 Ru at 2.48, 1 Ru at 2.53, 1 Ru at 2.65", "size_of_the_adatom's_moment_muB": 2.17}, "saddle of the easiest hop": {"nearest_neighbours_A": "1 Ru at 2.38, 1 Ru at 2.59, 1 Ru at 2.64, 1 Ru at 2.80", "size_of_the_adatom's_moment_muB": 2.17}}, "RPBE": {"lowest site": {"nearest_neighbours_A": "1 Ru at 2.46, 1 Ru at 2.48, 1 Ru at 2.53, 1 Ru at 2.75", "size_of_the_adatom's_moment_muB": 2.01}, "saddle of the easiest hop": {"place": "0.2 Å from an hcp hollow (above an atom of the second layer)", "nearest_neighbours_A": "3 Ru at 2.42", "size_of_the_adatom's_moment_muB": 1.89}}}, "clean_surface": {"work_function_eV": {"PBEsol": 5.07, "r²SCAN+rVV10": 5.09, "RPBE": 4.71}, "top_layer's_d_band_centre_from_the_Fermi_level_eV": {"PBEsol": {"Ru": -1.83}}, "largest_Hirshfeld_moment_of_an_atom_muB": {"PBEsol": 0.0, "r²SCAN+rVV10": 0.29, "RPBE": 0.0}}, "free_atom": {"moment_muB": {"PBEsol": 3.0, "r²SCAN+rVV10": 3.0, "RPBE": 3.0}}, "notes_on_the_results": {"doubts": ["At the lowest site an atom far from the adatom has moved by 0.9 Å, so its energy probably depends on the cell's size.", "At the saddle of the hop an atom far from the adatom has moved by 0.9 Å, so its energy probably depends on the cell's size.", "At the saddle of the exchange an atom far from the adatom has moved by 0.5 Å, so its energy probably depends on the cell's size.", "At the end of the exchange an atom far from the adatom has moved by 0.5 Å, so its energy probably depends on the cell's size.", "At the other site 1 an atom far from the adatom has moved by 0.9 Å, so its energy probably depends on the cell's size.", "The clean slab is magnetic in r²SCAN+rVV10 (up to 0.29 μB on an atom), but not in PBEsol and RPBE. That magnetism may be an error of the functional, which its values then carry."]}, "run_times": ["r²SCAN+rVV10 relaxation of a bulk metal in the DFT code (1 atoms): 8 s on 8 vCPUs (AMD EPYC).", "r²SCAN+rVV10 relaxation of a clean slab (80 atoms): 1,021 s on 16 vCPUs (AMD EPYC).", "PBEsol relaxation of a bulk metal in the DFT code (1 atoms): 7 s on 8 vCPUs (AMD EPYC).", "PBEsol relaxation of a clean slab, 2 runs (80 atoms): 66 to 349 s each on 16 vCPUs (AMD EPYC).", "search for sites and paths on the learned potential PET-OMat-S v1.0.0 (81 atoms): 2,854 s on 8 vCPUs (AMD EPYC).", "PBEsol single points that steer the search in the DFT code, 18 runs (81 atoms): 77 to 742 s each on 16 vCPUs (AMD EPYC, Intel Xeon).", "search for sites and paths on the learned potential PET-OMAD-S v1.0.0, corrected to the DFT points so far (81 atoms): 1,050 s on 16 vCPUs (AMD EPYC).", "search for sites and paths on the learned potential PET-OMAD-S v1.0.0, corrected to the DFT points so far, 11 runs (81 atoms): 276 to 994 s each on 8 vCPUs (AMD EPYC, Intel Xeon).", "PBEsol points that settle a minimum, and its search for lower states, in the DFT code, 3 runs (81 atoms): 445 to 789 s each on 16 vCPUs (AMD EPYC, Intel Xeon).", "PBEsol points that settle a saddle, and its search for lower states, in the DFT code, 5 runs (81 atoms): 485 to 1,008 s each on 16 vCPUs (AMD EPYC, Intel Xeon).", "PBEsol single point of a clean slab, with the search for lower states, in the DFT code (80 atoms): 402 s on 16 vCPUs (AMD EPYC).", "PBEsol states of a free atom in the DFT code (1 atoms): 26 s on 8 vCPUs (AMD EPYC).", "PBEsol single points for the adatom's vibrations in the DFT code, 2 runs (81 atoms): 434 to 552 s each on 16 vCPUs (Intel Xeon).", "r²SCAN+rVV10 single point of a clean slab, with the search for lower states, in the DFT code (80 atoms): 1,054 s on 16 vCPUs (AMD EPYC 9755).", "r²SCAN+rVV10 states of a free atom in the DFT code (1 atoms): 152 s on 8 vCPUs (AMD EPYC).", "r²SCAN+rVV10 points that settle a minimum, and its search for lower states, in the DFT code, 4 runs (81 atoms): 1,279 to 3,900 s each on 16 vCPUs (AMD EPYC, Intel Xeon).", "r²SCAN+rVV10 points that settle a saddle, and its search for lower states, in the DFT code, 5 runs (81 atoms): 2,889 to 10,088 s each on 16 vCPUs (AMD EPYC, Intel Xeon).", "r²SCAN+rVV10 single points that steer the search in the DFT code, 3 runs (81 atoms): 456 to 1,231 s each on 16 vCPUs (AMD EPYC, Intel Xeon).", "RPBE relaxation of a bulk metal in the DFT code (1 atoms): 6 s on 8 vCPUs (AMD EPYC).", "RPBE relaxation of a clean slab, 2 runs (80 atoms): 62 to 290 s each on 16 vCPUs (AMD EPYC).", "RPBE single point of a clean slab, with the search for lower states, in the DFT code (80 atoms): 439 s on 16 vCPUs (AMD EPYC).", "RPBE states of a free atom in the DFT code (1 atoms): 30 s on 8 vCPUs (AMD EPYC).", "RPBE points that settle a minimum, and its search for lower states, in the DFT code, 4 runs (81 atoms): 411 to 1,247 s each on 16 vCPUs (AMD EPYC, Intel Xeon).", "RPBE points that settle a saddle, and its search for lower states, in the DFT code, 6 runs (81 atoms): 568 to 1,843 s each on 16 vCPUs (AMD EPYC, Intel Xeon).", "search for sites and paths on the learned potential PET-OMat-S v1.0.0, corrected to the DFT points so far, 5 runs (81 atoms): 478 to 931 s each on 8 vCPUs (AMD EPYC, Intel Xeon).", "RPBE single points that steer the search in the DFT code, 4 runs (81 atoms): 144 to 373 s each on 16 vCPUs (AMD EPYC, AMD EPYC 9755).", "PBEsol relaxation of a clean slab (80 atoms): 12 s on one H100.", "PBEsol single point of a clean slab, with the search for lower states, in the DFT code (80 atoms): 27 s on one H100.", "r²SCAN+rVV10 relaxation of a clean slab (80 atoms): 15 s on one H100.", "r²SCAN+rVV10 single point of a clean slab, with the search for lower states, in the DFT code (80 atoms): 46 s on one H100.", "RPBE relaxation of a clean slab (80 atoms): 10 s on one H100.", "RPBE single point of a clean slab, with the search for lower states, in the DFT code (80 atoms): 31 s on one H100."]}